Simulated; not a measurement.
{"step": "Ta(CH3)3Cl2* → Ta(CH3)3Cl* + Cl*", "covered_by": "N(CH3)2*, 6 in the cell, or 3.9 a nm²", "face": "TaSi₂(10-12)", "about": "Part of a network of reactions for the thermal atomic layer deposition of TaSi2 on itself. The slab was cut from the crystal at rev-vdW-DF2's lattice (a = 4.800, c = 6.586 Å), and is 7.6 Å thick, with its lowest 52% of atoms held and Si outermost. In rev-vdW-DF2 it had the lowest surface energy of 24 endings of 6 low-index faces that aren't polar, each in its smallest cell, at chemical potentials midway between those of the film's equilibria with its two neighbouring solids. In rev-vdW-DF2's tests of this slab with Cl, CO and an adatom, a finer k-mesh than the energies' moved an energy of adsorption by up to 0.009 eV (0.6%), a wider cell (where the site was the same) by 0.01 eV (0.7%), and more held layers by 0.06 eV (3.8%), where the percentages are of those energies' mean size.", "method": "Plane-wave PAW DFT in our DFT code. rev-vdW-DF2 made the structures and vibrations, from starts that learned potentials proposed, and r²SCAN+rVV10, optB88-vdW and RPBE are single points on those structures. optB88-vdW is close kin to rev-vdW-DF2, so their agreement shows little. RPBE has no dispersion, so it binds large fragments too weakly, to the slab and to each other. A star marks what is adsorbed. Energies are electronic, with no zero-point energy unless they say so. PET-MAD ran with D3 dispersion. The slab is Ta27Si60, with its lowest 45 atoms held, in a cell of 1.53 nm² by 30 Å, with a dipole correction. Its k-mesh is 2×2 shifted for structures and 3×3 shifted for energies, which are extrapolated from a Gaussian smearing of 0.2 eV. Each energy had a search for lower electronic states. rev-vdW-DF2's also tested for a magnet, and the other methods have spin only where it found one. In a bond or a structure the slab's atoms are marked (s) and the layer's (l), and z is from the slab's highest atom under the layer alone. Atoms count as bonded within 1.22 times the sum of their covalent radii plus 0.1 Å, and hollows of different stacking aren't told apart. Wavenumbers are with the slab held still, so by the reduced mass the stretch of a bond to one of its atoms is too low, by up to about half where that atom is much the lighter. The layer is held still too, so the stretch of a heavy atom's bond to one of its light atoms can be several times too low. The layer's copies are spectators, and whatever the equation names is added to them. Every structure has that same count, which stay whole on the slab but are arranged anew, and its energy is taken against the layer alone, as its own search arranged it, which needn't be the lowest way. What is added can squeeze the spectators into the rest of a small cell, which can cost more than on a wide face at this coverage. Only a metal atom that is added, bare or in a complex, may bond to spectators, and not if one of its ligands is their like. Any other bond to one counts as another species, and so as another step. Whether such a layer would form, or last at a process's temperature, isn't tested here. Each reactant and product is at its lowest found, in a cell of its own with the whole layer. But Ta(CH3)3Cl2* was sought by landing the free molecule, so a lower form may lie behind a barrier. A path may pass through such a form, and the values still count from the given one.", "the_layer_alone_in_rev-vdW-DF2": {"copies_by_their_bonds": {"N to 1 Si and 1 Ta": 3, "N to 1 Si": 3}}, "search": "The learned potential PET-MAD began 18 scans and 40 guesses with the bonds half made, tried tops in 64 further arrangements of the spectators, and refined the lowest. DFT tried 2 of its lowest paths, and a lower one may exist. Moves between sites, of the spectators too, are taken to be faster than the step.", "known_errors": ["Against 15 barriers of small molecules on Ru, Rh, Ir and NiAl, derived from measurements (three are those of functionals that match molecular beams, one of them RPBE), the mean absolute error was 0.41 eV (46% of the mean size) in rev-vdW-DF2, 0.50 (55%) in r²SCAN+rVV10, 0.35 (39%) in optB88-vdW and 0.16 (18%) in RPBE. On average rev-vdW-DF2 put the 7 from the gas 0.56 eV (77%) too low, the 5 splittings on the surface 0.29 eV (31%) too low and the 3 recombinations 0.28 eV (22%) too high. In rev-vdW-DF2, 29 differences between them of over 0.2 eV (0.87 on average) were 58% off, and 86% had the right sign. So rev-vdW-DF2 missed our pass mark (0.2 eV and 25%, with differences under 50% off and 85% right in sign). RPBE met it. Trends between faces are barely tested. No measured case had a halogen, a precursor or a large ligand, or was on Mo or a silicide.", "In all 26 whole reactions that were checked against tabulated enthalpies (of metal halides, carbonyls and RuO₄), all four methods put the way from the gaseous precursor to the film too far uphill, by a mean 1.6 to 1.9 eV a molecule (47% to 57% of the mean size). Their spread doesn't show this error, and how it's shared among the steps is unknown.", "That check is of clean faces. Among spectators only two values were checked, water's binding among O on Ru and CO's barrier to burning among O on Rh (with 0.44 of a layer, against the measured 0.5), and the mean absolute error was 0.18 eV (20% of the mean size) in rev-vdW-DF2, 0.33 (37%) in r²SCAN+rVV10, 0.18 (21%) in optB88-vdW and 0.27 (30%) in RPBE. These are too few for a pass.", "A lower arrangement may exist. A fragment that is no step's reactant has seldom had such a start.", "Of 161 random states and tops on covered faces, a search twice as long from another seed found one lower by over 0.1 eV for 29 (18%), by 1.12 eV at most, and only a higher one for 25. It found one for 1 of the 2 that had none.", "In 14 random cases with no spin in the narrower cells, VASP's r²SCAN+rVV10 gave the saddles' heights over their two ends within 0.008 eV of this program's on average (1.0% of their mean size), and 0.04 eV at worst."], "outcome": "The top is a saddle that was converged on DFT's forces, with a negative curvature along its mode. DFT relaxations from its two sides gave the structures before and after it. Those could stop at 0.05 eV/Å, so either may be a shelf and no true minimum.", "top_above_the_reactants_eV": {"covered": {"rev-vdW-DF2": 1.36, "r²SCAN+rVV10": 1.31, "optB88-vdW": 1.38, "RPBE": 2.14, "range": "0.83 eV, 54% of their mean size (0.07 eV without RPBE)"}, "clean": {"rev-vdW-DF2": 0.24, "r²SCAN+rVV10": 0.24, "optB88-vdW": 0.24, "RPBE": 0.22}}, "top_above_the_free_molecule_eV": {"covered": {"rev-vdW-DF2": 0.88, "r²SCAN+rVV10": 0.75, "optB88-vdW": 0.7, "RPBE": 2.56, "range": "1.86 eV, 152% of their mean size (0.18 eV without RPBE)", "signs": "agree"}, "clean": {"rev-vdW-DF2": -1.01, "r²SCAN+rVV10": -1.02, "optB88-vdW": -0.85, "RPBE": 1.1}}, "rise_of_the_top_from_the_clean_face_eV": {"rev-vdW-DF2": 1.89, "r²SCAN+rVV10": 1.77, "optB88-vdW": 1.55, "RPBE": 1.46, "range": "0.43 eV, 26% of their mean size (0.34 eV without RPBE)", "signs": "agree"}, "rates": {"about": "By transition-state theory, at kT/h over the highest in free energy of the top and the two sides, with no tunnelling, diffusion or count of equivalent paths. Where two fragments meet, a constant is per site, and is to be multiplied by both coverages. The adsorbate's atoms vibrate harmonically on a rigid slab, with imaginary modes and those under 50 cm⁻¹ raised to that, which understates the entropy of what is loosely bound. They leave out the layer's own vibrations and the entropy of its arrangements. The products apart have no energy here, so no rise to them is counted.", "°C": [200, 300, 400], "forward": {"rev-vdW-DF2_zero_point_change_to_the_top_eV": -0.05, "rev-vdW-DF2_prefactor_over_the_top_at_300_°C_per_s": "4.7e+11", "log10_rate_constant_per_s": {"rev-vdW-DF2": [-2.3, 0.1, 1.9], "r²SCAN+rVV10": [-1.8, 0.6, 2.3], "optB88-vdW": [-2.6, -0.1, 1.7], "RPBE": [-10.6, -6.7, -3.9], "range": [8.8, 7.3, 6.2], "range_without_RPBE": [0.8, 0.7, 0.6]}}, "from_the_gas": {"about": "Of an ideal gas that is trapped at every collision, and then either leaves or takes this step, on 15 sites a nm². It assumes a free way to where the path begins, which may be a ready hole in the layer, so the real chance may be orders of magnitude lower.", "collisions_per_site_and_s_at_10_Pa": [4700.0, 4300.0, 3900.0], "log10_chance_per_collision_if_the_way_in_is_free": {"rev-vdW-DF2": [-15.1, -13.3, -12.1], "r²SCAN+rVV10": [-13.8, -12.2, -11.1], "optB88-vdW": [-13.2, -11.8, -10.8], "RPBE": [-33.0, -28.1, -24.6], "range": [19.8, 16.3, 13.8], "range_without_RPBE": [1.9, 1.5, 1.3]}}}, "in_rev-vdW-DF2": {"apart": {"Ta(CH3)3Cl2*": "it lies clear of the slab", "Cl*": "Cl to 1 Si and 1 Ta"}, "along_the_path": {"before": {"eV_against_the_top_on_the_structures_mesh": -1.24, "parting_Ta1–Cl14_Å": 2.33, "bonded": "it lies clear of the slab"}, "top": {"eV_against_the_top_on_the_structures_mesh": 0.0, "parting_Ta1–Cl14_Å": 3.38, "bonded": "Cl to 1 Si and 1 Ta"}, "after": {"eV_against_the_top_on_the_structures_mesh": -0.13, "parting_Ta1–Cl14_Å": 4.47, "bonded": "Cl to 1 Si and 1 Ta"}}, "at_the_top": {"bonds_to_the_slab_Å": {"Cl14–Si(s)": [2.36], "Cl14–Ta(s)": [2.86]}, "own_bonds_Å": {"Ta1–C2": 2.13, "Ta1–C6": 2.15, "Ta1–C10": 2.14, "Ta1–Cl15": 2.28}, "bader_charge_e": -0.53, "bader_charges_e": {"Ta1": 2.04, "C2": -0.48, "C6": -0.48, "C10": -0.46, "Cl14": -0.7, "Cl15": -0.55}, "work_function_eV": {"the_layer_alone": 3.4, "with_it": 3.53}, "moment_of_the_cell_μB": 0.73, "wavenumbers_cm-1": "44i 25 29 59 70 87 93 120 125 141 153 165 182 198 203 234 270 371 447 487 501 507 519 530 550 572 618 1146 1153 1160 1357 1359 1364 1368 1369 1378 2876 2887 2895 2948 2953 2959 2962 2999 3016", "to_the_nearest_spectators_Å": ["H5–C(l) 2.55", "Ta1–H(l) 2.61", "Cl14–H(l) 2.66"], "structure_Å": "Ta1 0.00 0.00 4.29; C2 0.10 -2.12 4.25; H3 -0.73 -2.59 4.81; H4 1.04 -2.44 4.72; H5 0.08 -2.51 3.22; C6 -1.70 0.89 3.32; H7 -1.65 1.00 2.22; H8 -1.90 1.88 3.75; H9 -2.57 0.24 3.56; C10 1.97 0.84 4.37; H11 2.56 0.18 5.03; H12 2.50 0.92 3.41; H13 1.95 1.84 4.83; Cl14 0.57 -0.77 1.06; Cl15 -0.59 0.35 6.47; Ta(s) 0.63 -2.20 -1.42; Si(s) 1.54 0.35 -0.77; C(l) 0.48 -4.67 1.92; H(l) 0.47 1.84 2.50; H(l) -2.03 -1.18 1.42"}}, "notes": ["Ta(CH3)3Cl2* is bound differently on the clean face (Ta to 3 Si and 3 Ta; C to 1 Si; C to 1 Ta; H to 1 Ta; Cl to 1 Ta (×2)), so the two faces' values are of unlike states.", "The two faces' tops are bound in unlike ways, so their difference includes a change of path.", "In RPBE the reactant lies above the free molecule at this structure, so barriers and rates from that state mean little there."], "run_times": ["a search for a fragment's layers with the learned potential PET-MAD (195 atoms): 5,855 s on 16 vCPUs (Intel Xeon).", "anneals by molecular dynamics, and relaxations with a learned potential, and not DFT (141 atoms): 106 s on one shared H100.", "relaxations with a learned potential, and not DFT (141 atoms): 1 s on one shared H100.", "rev-vdW-DF2 relaxation of a slab in our DFT code, 5 runs (141 atoms): 194 to 502 s each on 16 vCPUs (AMD EPYC, Intel Xeon).", "rev-vdW-DF2 single point on a slab in our DFT code, with a search for lower electronic states, 4 runs (141 to 156 atoms): 65 to 1,126 s each on 16 vCPUs (AMD EPYC, Intel Xeon).", "a search for a fragment's poses with the learned potential PET-MAD (102 atoms): 1,146 s on 16 vCPUs (AMD EPYC).", "a search for a step's saddles with the learned potential PET-MAD, 2 runs (102 to 156 atoms): 1,144 to 2,693 s each on 16 vCPUs (Intel Xeon).", "a search for a fragment's poses among spectators with the learned potential PET-MAD (156 atoms): 1,478 s on 16 vCPUs (AMD EPYC).", "rev-vdW-DF2 search for a saddle and its ends in our DFT code, with the learned potential PET-MAD choosing the steps, 2 runs (156 atoms): 2,135 to 3,228 s each on 16 vCPUs (AMD EPYC, Intel Xeon).", "r²SCAN+rVV10 single point on a slab in our DFT code, with a search for lower electronic states (141 atoms): 300 s on 16 vCPUs (AMD EPYC).", "optB88-vdW single point on a slab in our DFT code, with a search for lower electronic states (141 atoms): 240 s on 16 vCPUs (Intel Xeon).", "RPBE single point on a slab in our DFT code, with a search for lower electronic states (141 atoms): 92 s on 16 vCPUs (Intel Xeon).", "r²SCAN+rVV10 single point on a slab in our DFT code, with a search for lower electronic states, 2 runs (156 atoms): 980 to 1,300 s each on 32 vCPUs (Intel Xeon).", "optB88-vdW single point on a slab in our DFT code, with a search for lower electronic states, 2 runs (156 atoms): 255 to 373 s each on 32 vCPUs (AMD EPYC, Intel Xeon).", "RPBE single point on a slab in our DFT code, with a search for lower electronic states, 2 runs (156 atoms): 256 to 445 s each on 32 vCPUs (Intel Xeon).", "rev-vdW-DF2 force constants of an adsorbate by finite differences in our DFT code, 6 runs (156 atoms): 816 to 4,946 s each on 16 vCPUs (AMD EPYC, Intel Xeon).", "rev-vdW-DF2 single point on a slab in our DFT code, with a search for lower electronic states (156 atoms): 541 s on 32 vCPUs (Intel Xeon)."]}